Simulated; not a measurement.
{"formula": "Ca2Ni5Cu5", "space_group": "Pmmm", "property": "plasma frequency and Fermi velocity", "method": {"name": "r²SCAN", "program": "The DFT code and BoltzTraP2 26.3.1", "known_error": "In our tests on 28 metals, its plasma frequencies missed the measured ones by 13% in the median and were mostly too high, most of all in the magnets Fe and FeSn, at 1.7 and 2.6 times the measured."}, "notes": ["BoltzTraP2 interpolated the bands from 1974 irreducible k-points. The sums over the Fermi surface are at 300 K, without spin–orbit coupling. The plasma frequency is Drude's, unscreened. All electrons are taken to have one mean free path λ, which isn't calculated. Correlations that make electrons heavier are left out.", "These are the figures of the magnetic order that is given, and can change much with that order."], "caution": "The crystal's structure or ground state is in some doubt; see the notes after the results.", "structure": {"cell": {"a": 3.95, "b": 4.911, "c": 8.592}, "sites": [["Ca", "1a", 0, 0, 0], ["Ca", "1g", 0, 0.5, 0.5], ["Ni", "1d", 0.5, 0, 0.5], ["Ni", "4v", 0.5, 0.2509, 0.2534], ["Cu", "1f", 0.5, 0.5, 0], ["Cu", "2q", 0, 0, 0.3328], ["Cu", "2r", 0, 0.5, 0.173]], "relaxed_in": "r²SCAN", "starting_structure": "a calculated one from the Open Quantum Materials Database"}, "values": {"plasma_frequency_eV": 3.32, "rms_fermi_velocity_1e5_m_per_s": 3.58, "resistivity_times_mean_free_path_1e-16_ohm_m2": 17.3, "lowest_plasma_frequency_eV": 2.75, "highest_plasma_frequency_eV": 3.83, "resistivity_times_mean_free_path_along_best_axis_1e-16_ohm_m2": 14.5, "resistivity_times_mean_free_path_along_worst_axis_1e-16_ohm_m2": 23.7}, "ground_state": {"method": "r²SCAN", "program": "dft", "energy_above_hull_meV_per_atom": 2, "magnetic_order": "antiferromagnetic", "kind_of_order_is_decided_in_this_method": false}, "notes_on_the_results": {"notes": ["The plasma frequency is 3.83 eV along a, 3.30 along b and 2.75 along c, with a root mean square of 3.32. On their own k-mesh, these sums have 0.46 states per eV and atom at the Fermi level.", "The resistivity times λ is 14.5 × 10⁻¹⁶ Ω m² along a, 16.2 along b and 23.7 along c, with a harmonic mean of 17.3.", "The remaining notes are on the crystal's structure and ground state.", "The magnetic order is undecided, since the lowest states are too close to rank with confidence. DFT often gives a metal weak moments that the real one lacks, so this one's may not be real."]}, "run_times": {"this_property": ["r²SCAN single point with band energies, 26 runs (24 atoms, 280 k-points, spin-polarised): from 77 s (bands at 48 k-points) to 2.8 min (bands at 198 k-points) on 16 vCPUs (AMD EPYC), summing to 58 min.", "BoltzTraP2, band interpolation and Boltzmann transport, 5 runs (24 atoms, 30 bands): from 4 s (48 irreducible k-points) to 38 s (1,974 irreducible k-points) on 4 vCPUs (AMD EPYC), summing to 62 s.", "Together these used 15 vCPU-hours."]}}